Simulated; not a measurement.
{"series": "On GaF₃(01-12) at its sixfold site, one Ga atom takes one NMe₂ after another", "what_changes": "their number", "about": "These values are gathered from the members' own records, and the series may have further members that aren't given here. A pair of members is compared in the methods that have both. The methods disagree on it if two put it in opposite orders, each by more than any stated margin, and it's otherwise too close to tell if one is within that margin. Signs are counted likewise. A percentage is null where the mean size is within the margin. Agreement between methods doesn't show that they're right.", "quantities": [{"quantity": "the energy to take up the last ligand from its acid, in eV", "methods_and_checks": ["A model of a step in thermal atomic layer etching. Materials and reagents are varied systematically, so this pair needn't be a known or workable etch. Each value is the energy of its equation's right side less the left, so a large positive one is a very unfavourable step. What isn't in square brackets is a gas. Each gas is the one written molecule, though some would condense or form dimers, as those of Al and Ga do strongly. Plane-wave PAW DFT, with no zero-point terms. Learned potentials proposed the structures, r²SCAN+rVV10 converged them, and any other method is a single point on those. RPBE has no dispersion term, so can put a state that dispersion binds, as it does a large adsorbed molecule, far too high. This sort missed our check against the temperatures at which chlorosilanes and TiCl₄ begin to etch fluoride powders, which tests only an order. Over 17 cases, the energy of an atom's whole removal from one flat face in r²SCAN+rVV10 put 28 of 38 like pairs (74%) in the measured order, where the mark was 75% and chance gives 50%. Those cases rest on seven slabs, and no other ligand or sort of surface was tested. With two or more ligands on the atom, one search alone can miss a far lower form. "], "members": [{"member": "1", "note": "[surface] + HNMe₂ → [Ga with 1 NMe₂] + HF. NMe₂ is dimethylamide.", "r²SCAN+rVV10": 0.2, "HSE06-D3(BJ)": 0.25, "rev-vdW-DF2": 0.15, "RPBE": 0.93, "ωB97M-V": 0.15}, {"member": "2", "note": "[Ga with 1 NMe₂] + HNMe₂ → [Ga with 2 NMe₂] + HF. With 2 NMe₂, the Ga atom has moved 3.2 Å from its site, and is already partly removed. NMe₂ is dimethylamide. By a learned potential, the surface with 2 NMe₂ on its Ga atom and 2 F fewer is metastable by about 1.8 eV.", "r²SCAN+rVV10": 0.33, "HSE06-D3(BJ)": 0.1, "rev-vdW-DF2": -0.01, "RPBE": 0.21, "ωB97M-V": 0.2}, {"member": "3", "note": "[Ga with 2 NMe₂] + HNMe₂ → [Ga with 3 NMe₂] + HF. With 2 NMe₂, the Ga atom has moved 3.2 Å from its site, and is already partly removed. With 3 NMe₂, the Ga atom has moved 3.3 Å from its site, and is already partly removed. NMe₂ is dimethylamide. By a learned potential, the surface with 2 NMe₂ on its Ga atom and 2 F fewer is metastable by about 1.8 eV.", "r²SCAN+rVV10": 0.3, "HSE06-D3(BJ)": 0.29, "rev-vdW-DF2": 0.31, "RPBE": 1.29, "ωB97M-V": 0.23}], "agreement": {"margin": 0.03, "all methods but RPBE": {"on_each_member's_sign": {"agree": 2, "disagree": 0, "too_close_to_tell": 1}, "on_each_pair's_order": {"agree": 1, "disagree": 1, "too_close_to_tell": 1}}, "all methods": {"on_each_member's_sign": {"agree": 2, "disagree": 0, "too_close_to_tell": 1}, "on_each_pair's_order": {"agree": 1, "disagree": 1, "too_close_to_tell": 1}}, "HSE06-D3(BJ) against r²SCAN+rVV10": {"on_each_member's_sign": {"agree": 3, "disagree": 0}, "on_each_pair's_order": {"agree": 1, "disagree": 1, "too_close_to_tell": 1}, "mean_difference": -0.0633, "mean_absolute_difference_as_percent_of_the_mean_size": 34.9, "mean_absolute_difference_in_changes_between_members_as_percent_of_their_mean_size": 215.4}, "rev-vdW-DF2 against r²SCAN+rVV10": {"on_each_member's_sign": {"agree": 2, "disagree": 0, "too_close_to_tell": 1}, "on_each_pair's_order": {"agree": 1, "disagree": 1, "too_close_to_tell": 1}, "mean_difference": -0.127, "mean_absolute_difference_as_percent_of_the_mean_size": 48.2, "mean_absolute_difference_in_changes_between_members_as_percent_of_their_mean_size": 269.2}, "ωB97M-V against r²SCAN+rVV10": {"on_each_member's_sign": {"agree": 3, "disagree": 0}, "on_each_pair's_order": {"agree": 2, "disagree": 0, "too_close_to_tell": 1}, "mean_difference": -0.0833, "mean_absolute_difference_as_percent_of_the_mean_size": 30.1, "mean_absolute_difference_in_changes_between_members_as_percent_of_their_mean_size": 61.5}, "RPBE against r²SCAN+rVV10": {"on_each_member's_sign": {"agree": 3, "disagree": 0}, "on_each_pair's_order": {"agree": 1, "disagree": 1, "too_close_to_tell": 1}, "mean_difference": 0.533, "mean_absolute_difference_as_percent_of_the_mean_size": 221.7, "mean_absolute_difference_in_changes_between_members_as_percent_of_their_mean_size": 853.8}}}, {"quantity": "the energy for the atom to leave with its ligands, in eV", "methods_and_checks": ["A model of a step in thermal atomic layer etching. Materials and reagents are varied systematically, so this pair needn't be a known or workable etch. Each value is the energy of its equation's right side less the left, so a large positive one is a very unfavourable step. What isn't in square brackets is a gas. Each gas is the one written molecule, though some would condense or form dimers, as those of Al and Ga do strongly. Plane-wave PAW DFT, with no zero-point terms. Learned potentials proposed the structures, r²SCAN+rVV10 converged them, and any other method is a single point on those. RPBE has no dispersion term, so can put a state that dispersion binds, as it does a large adsorbed molecule, far too high. This sort missed our check against the temperatures at which chlorosilanes and TiCl₄ begin to etch fluoride powders, which tests only an order. Over 17 cases, the energy of an atom's whole removal from one flat face in r²SCAN+rVV10 put 28 of 38 like pairs (74%) in the measured order, where the mark was 75% and chance gives 50%. Those cases rest on seven slabs, and no other ligand or sort of surface was tested. With two or more ligands on the atom, one search alone can miss a far lower form. "], "members": [{"member": "1", "note": "[Ga with 1 NMe₂] → [vacancy] + GaF₂(NMe₂). In r²SCAN+rVV10 the vacancy can heal by 1.0 eV.", "r²SCAN+rVV10": 4.7, "HSE06-D3(BJ)": 4.05, "rev-vdW-DF2": 3.66, "RPBE": 1.45, "ωB97M-V": 4.45}, {"member": "2", "note": "[Ga with 2 NMe₂] → [vacancy] + GaF(NMe₂)₂. With 2 NMe₂, the Ga atom has moved 3.2 Å from its site, and is already partly removed. By a learned potential, the surface with 2 NMe₂ on its Ga atom and 2 F fewer is metastable by about 1.8 eV. In r²SCAN+rVV10 the vacancy can heal by 1.0 eV.", "r²SCAN+rVV10": 4.91, "HSE06-D3(BJ)": 4.44, "rev-vdW-DF2": 4.17, "RPBE": 1.89, "ωB97M-V": 4.76}, {"member": "3", "note": "[Ga with 3 NMe₂] → [vacancy] + Ga(NMe₂)₃. With 3 NMe₂, the Ga atom has moved 3.3 Å from its site, and is already partly removed. By a learned potential, the surface with 3 NMe₂ on its Ga atom and 3 F fewer is metastable by about 0.7 eV. In r²SCAN+rVV10 the vacancy can heal by 1.0 eV.", "r²SCAN+rVV10": 5.35, "HSE06-D3(BJ)": 4.83, "rev-vdW-DF2": 4.55, "RPBE": 1.51, "ωB97M-V": 5.23}], "agreement": {"margin": 0.03, "all methods but RPBE": {"on_each_member's_sign": {"agree": 3, "disagree": 0}, "on_each_pair's_order": {"agree": 3, "disagree": 0}}, "all methods": {"on_each_member's_sign": {"agree": 3, "disagree": 0}, "on_each_pair's_order": {"agree": 2, "disagree": 1}}, "HSE06-D3(BJ) against r²SCAN+rVV10": {"on_each_member's_sign": {"agree": 3, "disagree": 0}, "on_each_pair's_order": {"agree": 3, "disagree": 0}, "mean_difference": -0.547, "mean_absolute_difference_as_percent_of_the_mean_size": 11.0, "mean_absolute_difference_in_changes_between_members_as_percent_of_their_mean_size": 27.7}, "rev-vdW-DF2 against r²SCAN+rVV10": {"on_each_member's_sign": {"agree": 3, "disagree": 0}, "on_each_pair's_order": {"agree": 3, "disagree": 0}, "mean_difference": -0.86, "mean_absolute_difference_as_percent_of_the_mean_size": 17.2, "mean_absolute_difference_in_changes_between_members_as_percent_of_their_mean_size": 46.2}, "ωB97M-V against r²SCAN+rVV10": {"on_each_member's_sign": {"agree": 3, "disagree": 0}, "on_each_pair's_order": {"agree": 3, "disagree": 0}, "mean_difference": -0.173, "mean_absolute_difference_as_percent_of_the_mean_size": 3.5, "mean_absolute_difference_in_changes_between_members_as_percent_of_their_mean_size": 20.0}, "RPBE against r²SCAN+rVV10": {"on_each_member's_sign": {"agree": 3, "disagree": 0}, "on_each_pair's_order": {"agree": 2, "disagree": 1}, "mean_difference": -3.37, "mean_absolute_difference_as_percent_of_the_mean_size": 67.6, "mean_absolute_difference_in_changes_between_members_as_percent_of_their_mean_size": 126.2}}}, {"quantity": "the energy of the whole removal from this site, in eV", "methods_and_checks": ["A model of a step in thermal atomic layer etching. Materials and reagents are varied systematically, so this pair needn't be a known or workable etch. Each value is the energy of its equation's right side less the left, so a large positive one is a very unfavourable step. What isn't in square brackets is a gas. Each gas is the one written molecule, though some would condense or form dimers, as those of Al and Ga do strongly. Plane-wave PAW DFT, with no zero-point terms. Learned potentials proposed the structures, r²SCAN+rVV10 converged them, and any other method is a single point on those. RPBE has no dispersion term, so can put a state that dispersion binds, as it does a large adsorbed molecule, far too high. This sort missed our check against the temperatures at which chlorosilanes and TiCl₄ begin to etch fluoride powders, which tests only an order. Over 17 cases, the energy of an atom's whole removal from one flat face in r²SCAN+rVV10 put 28 of 38 like pairs (74%) in the measured order, where the mark was 75% and chance gives 50%. Those cases rest on seven slabs, and no other ligand or sort of surface was tested. With two or more ligands on the atom, one search alone can miss a far lower form. "], "members": [{"member": "1", "note": "[surface] + HNMe₂ → [vacancy] + GaF₂(NMe₂) + HF. In r²SCAN+rVV10 the vacancy can heal by 1.0 eV.", "r²SCAN+rVV10": 4.9, "HSE06-D3(BJ)": 4.3, "rev-vdW-DF2": 3.81, "RPBE": 2.38, "ωB97M-V": 4.6}, {"member": "2", "note": "[surface] + 2 HNMe₂ → [vacancy] + GaF(NMe₂)₂ + 2 HF. In r²SCAN+rVV10 the vacancy can heal by 1.0 eV.", "r²SCAN+rVV10": 5.44, "HSE06-D3(BJ)": 4.78, "rev-vdW-DF2": 4.31, "RPBE": 3.04, "ωB97M-V": 5.11}, {"member": "3", "note": "[surface] + 3 HNMe₂ → [vacancy] + Ga(NMe₂)₃ + 3 HF. In r²SCAN+rVV10 the vacancy can heal by 1.0 eV.", "r²SCAN+rVV10": 6.17, "HSE06-D3(BJ)": 5.46, "rev-vdW-DF2": 5.0, "RPBE": 3.95, "ωB97M-V": 5.8}], "agreement": {"margin": 0.03, "all methods but RPBE": {"on_each_member's_sign": {"agree": 3, "disagree": 0}, "on_each_pair's_order": {"agree": 3, "disagree": 0}}, "all methods": {"on_each_member's_sign": {"agree": 3, "disagree": 0}, "on_each_pair's_order": {"agree": 3, "disagree": 0}}, "HSE06-D3(BJ) against r²SCAN+rVV10": {"on_each_member's_sign": {"agree": 3, "disagree": 0}, "on_each_pair's_order": {"agree": 3, "disagree": 0}, "mean_difference": -0.657, "mean_absolute_difference_as_percent_of_the_mean_size": 11.9, "mean_absolute_difference_in_changes_between_members_as_percent_of_their_mean_size": 8.7}, "rev-vdW-DF2 against r²SCAN+rVV10": {"on_each_member's_sign": {"agree": 3, "disagree": 0}, "on_each_pair's_order": {"agree": 3, "disagree": 0}, "mean_difference": -1.13, "mean_absolute_difference_as_percent_of_the_mean_size": 20.5, "mean_absolute_difference_in_changes_between_members_as_percent_of_their_mean_size": 6.3}, "ωB97M-V against r²SCAN+rVV10": {"on_each_member's_sign": {"agree": 3, "disagree": 0}, "on_each_pair's_order": {"agree": 3, "disagree": 0}, "mean_difference": -0.333, "mean_absolute_difference_as_percent_of_the_mean_size": 6.1, "mean_absolute_difference_in_changes_between_members_as_percent_of_their_mean_size": 5.5}, "RPBE against r²SCAN+rVV10": {"on_each_member's_sign": {"agree": 3, "disagree": 0}, "on_each_pair's_order": {"agree": 3, "disagree": 0}, "mean_difference": -2.38, "mean_absolute_difference_as_percent_of_the_mean_size": 43.2, "mean_absolute_difference_in_changes_between_members_as_percent_of_their_mean_size": 23.6}}}, {"quantity": "the energy of the whole removal from the bulk crystal, in eV", "methods_and_checks": ["A model of a step in thermal atomic layer etching. Materials and reagents are varied systematically, so this pair needn't be a known or workable etch. Each value is the energy of its equation's right side less the left, so a large positive one is a very unfavourable step. What isn't in square brackets is a gas. Each gas is the one written molecule, though some would condense or form dimers, as those of Al and Ga do strongly. Plane-wave PAW DFT, with no zero-point terms. Learned potentials proposed the structures, r²SCAN+rVV10 converged them, and any other method is a single point on those. RPBE has no dispersion term, so can put a state that dispersion binds, as it does a large adsorbed molecule, far too high. This sort missed our check against the temperatures at which chlorosilanes and TiCl₄ begin to etch fluoride powders, which tests only an order. Over 17 cases, the energy of an atom's whole removal from one flat face in r²SCAN+rVV10 put 28 of 38 like pairs (74%) in the measured order, where the mark was 75% and chance gives 50%. Those cases rest on seven slabs, and no other ligand or sort of surface was tested. With two or more ligands on the atom, one search alone can miss a far lower form. "], "members": [{"member": "1", "note": "[Ga's share of the crystal] + HNMe₂ → GaF₂(NMe₂) + HF.", "r²SCAN+rVV10": 3.16, "HSE06-D3(BJ)": 2.72, "rev-vdW-DF2": 2.4, "RPBE": 1.46, "ωB97M-V": 2.96}, {"member": "2", "note": "[Ga's share of the crystal] + 2 HNMe₂ → GaF(NMe₂)₂ + 2 HF.", "r²SCAN+rVV10": 3.7, "HSE06-D3(BJ)": 3.2, "rev-vdW-DF2": 2.9, "RPBE": 2.12, "ωB97M-V": 3.47}, {"member": "3", "note": "[Ga's share of the crystal] + 3 HNMe₂ → Ga(NMe₂)₃ + 3 HF.", "r²SCAN+rVV10": 4.43, "HSE06-D3(BJ)": 3.89, "rev-vdW-DF2": 3.59, "RPBE": 3.03, "ωB97M-V": 4.17}], "agreement": {"margin": 0.03, "all methods but RPBE": {"on_each_member's_sign": {"agree": 3, "disagree": 0}, "on_each_pair's_order": {"agree": 3, "disagree": 0}}, "all methods": {"on_each_member's_sign": {"agree": 3, "disagree": 0}, "on_each_pair's_order": {"agree": 3, "disagree": 0}}, "HSE06-D3(BJ) against r²SCAN+rVV10": {"on_each_member's_sign": {"agree": 3, "disagree": 0}, "on_each_pair's_order": {"agree": 3, "disagree": 0}, "mean_difference": -0.493, "mean_absolute_difference_as_percent_of_the_mean_size": 13.1, "mean_absolute_difference_in_changes_between_members_as_percent_of_their_mean_size": 7.9}, "rev-vdW-DF2 against r²SCAN+rVV10": {"on_each_member's_sign": {"agree": 3, "disagree": 0}, "on_each_pair's_order": {"agree": 3, "disagree": 0}, "mean_difference": -0.8, "mean_absolute_difference_as_percent_of_the_mean_size": 21.3, "mean_absolute_difference_in_changes_between_members_as_percent_of_their_mean_size": 6.3}, "ωB97M-V against r²SCAN+rVV10": {"on_each_member's_sign": {"agree": 3, "disagree": 0}, "on_each_pair's_order": {"agree": 3, "disagree": 0}, "mean_difference": -0.23, "mean_absolute_difference_as_percent_of_the_mean_size": 6.1, "mean_absolute_difference_in_changes_between_members_as_percent_of_their_mean_size": 4.7}, "RPBE against r²SCAN+rVV10": {"on_each_member's_sign": {"agree": 3, "disagree": 0}, "on_each_pair's_order": {"agree": 3, "disagree": 0}, "mean_difference": -1.56, "mean_absolute_difference_as_percent_of_the_mean_size": 41.5, "mean_absolute_difference_in_changes_between_members_as_percent_of_their_mean_size": 23.6}}}, {"quantity": "the energy to take up the last ligand from another reagent, in eV", "methods_and_checks": ["A model of a step in thermal atomic layer etching. Materials and reagents are varied systematically, so this pair needn't be a known or workable etch. Each value is the energy of its equation's right side less the left, so a large positive one is a very unfavourable step. What isn't in square brackets is a gas. Each gas is the one written molecule, though some would condense or form dimers, as those of Al and Ga do strongly. Plane-wave PAW DFT, with no zero-point terms. Learned potentials proposed the structures, r²SCAN+rVV10 converged them, and any other method is a single point on those. RPBE has no dispersion term, so can put a state that dispersion binds, as it does a large adsorbed molecule, far too high. This sort missed our check against the temperatures at which chlorosilanes and TiCl₄ begin to etch fluoride powders, which tests only an order. Over 17 cases, the energy of an atom's whole removal from one flat face in r²SCAN+rVV10 put 28 of 38 like pairs (74%) in the measured order, where the mark was 75% and chance gives 50%. Those cases rest on seven slabs, and no other ligand or sort of surface was tested. With two or more ligands on the atom, one search alone can miss a far lower form. "], "members": [{"member": "1", "note": "[surface] + Ga(NMe₂)₃ → [Ga with 1 NMe₂] + GaF(NMe₂)₂.", "r²SCAN+rVV10": -0.54, "HSE06-D3(BJ)": -0.44, "rev-vdW-DF2": -0.54, "RPBE": 0.02, "ωB97M-V": -0.55}, {"member": "2", "note": "[Ga with 1 NMe₂] + Ga(NMe₂)₃ → [Ga with 2 NMe₂] + GaF(NMe₂)₂. With 2 NMe₂, the Ga atom has moved 3.2 Å from its site, and is already partly removed. By a learned potential, the surface with 2 NMe₂ on its Ga atom and 2 F fewer is metastable by about 1.8 eV.", "r²SCAN+rVV10": -0.41, "HSE06-D3(BJ)": -0.59, "rev-vdW-DF2": -0.71, "RPBE": -0.7, "ωB97M-V": -0.5}, {"member": "3", "note": "[Ga with 2 NMe₂] + Ga(NMe₂)₃ → [Ga with 3 NMe₂] + GaF(NMe₂)₂. With 2 NMe₂, the Ga atom has moved 3.2 Å from its site, and is already partly removed. With 3 NMe₂, the Ga atom has moved 3.3 Å from its site, and is already partly removed. By a learned potential, the surface with 2 NMe₂ on its Ga atom and 2 F fewer is metastable by about 1.8 eV.", "r²SCAN+rVV10": -0.44, "HSE06-D3(BJ)": -0.39, "rev-vdW-DF2": -0.38, "RPBE": 0.38, "ωB97M-V": -0.46}], "agreement": {"margin": 0.03, "all methods but RPBE": {"on_each_member's_sign": {"agree": 3, "disagree": 0}, "on_each_pair's_order": {"agree": 1, "disagree": 1, "too_close_to_tell": 1}}, "all methods": {"on_each_member's_sign": {"agree": 1, "disagree": 1, "too_close_to_tell": 1}, "on_each_pair's_order": {"agree": 1, "disagree": 1, "too_close_to_tell": 1}}, "HSE06-D3(BJ) against r²SCAN+rVV10": {"on_each_member's_sign": {"agree": 3, "disagree": 0}, "on_each_pair's_order": {"agree": 1, "disagree": 1, "too_close_to_tell": 1}, "mean_difference": -0.01, "mean_absolute_difference_as_percent_of_the_mean_size": 23.7, "mean_absolute_difference_in_changes_between_members_as_percent_of_their_mean_size": 215.4}, "rev-vdW-DF2 against r²SCAN+rVV10": {"on_each_member's_sign": {"agree": 3, "disagree": 0}, "on_each_pair's_order": {"agree": 1, "disagree": 1, "too_close_to_tell": 1}, "mean_difference": -0.08, "mean_absolute_difference_as_percent_of_the_mean_size": 25.9, "mean_absolute_difference_in_changes_between_members_as_percent_of_their_mean_size": 276.9}, "ωB97M-V against r²SCAN+rVV10": {"on_each_member's_sign": {"agree": 3, "disagree": 0}, "on_each_pair's_order": {"agree": 2, "disagree": 0, "too_close_to_tell": 1}, "mean_difference": -0.04, "mean_absolute_difference_as_percent_of_the_mean_size": 8.6, "mean_absolute_difference_in_changes_between_members_as_percent_of_their_mean_size": 61.5}, "RPBE against r²SCAN+rVV10": {"on_each_member's_sign": {"agree": 1, "disagree": 1, "too_close_to_tell": 1}, "on_each_pair's_order": {"agree": 1, "disagree": 1, "too_close_to_tell": 1}, "mean_difference": 0.363, "mean_absolute_difference_as_percent_of_the_mean_size": 120.1, "mean_absolute_difference_in_changes_between_members_as_percent_of_their_mean_size": 853.8}}}, {"quantity": "the energy of the whole removal from this site by that reagent, in eV", "methods_and_checks": ["A model of a step in thermal atomic layer etching. Materials and reagents are varied systematically, so this pair needn't be a known or workable etch. Each value is the energy of its equation's right side less the left, so a large positive one is a very unfavourable step. What isn't in square brackets is a gas. Each gas is the one written molecule, though some would condense or form dimers, as those of Al and Ga do strongly. Plane-wave PAW DFT, with no zero-point terms. Learned potentials proposed the structures, r²SCAN+rVV10 converged them, and any other method is a single point on those. RPBE has no dispersion term, so can put a state that dispersion binds, as it does a large adsorbed molecule, far too high. This sort missed our check against the temperatures at which chlorosilanes and TiCl₄ begin to etch fluoride powders, which tests only an order. Over 17 cases, the energy of an atom's whole removal from one flat face in r²SCAN+rVV10 put 28 of 38 like pairs (74%) in the measured order, where the mark was 75% and chance gives 50%. Those cases rest on seven slabs, and no other ligand or sort of surface was tested. With two or more ligands on the atom, one search alone can miss a far lower form. "], "members": [{"member": "1", "note": "[surface] + Ga(NMe₂)₃ → [vacancy] + GaF₂(NMe₂) + GaF(NMe₂)₂. In r²SCAN+rVV10 the vacancy can heal by 1.0 eV.", "r²SCAN+rVV10": 4.17, "HSE06-D3(BJ)": 3.62, "rev-vdW-DF2": 3.12, "RPBE": 1.47, "ωB97M-V": 3.9}, {"member": "2", "note": "[surface] + 2 Ga(NMe₂)₃ → [vacancy] + 3 GaF(NMe₂)₂. In r²SCAN+rVV10 the vacancy can heal by 1.0 eV.", "r²SCAN+rVV10": 3.97, "HSE06-D3(BJ)": 3.42, "rev-vdW-DF2": 2.92, "RPBE": 1.21, "ωB97M-V": 3.71}, {"member": "3", "note": "[surface] + 2 Ga(NMe₂)₃ → [vacancy] + 3 GaF(NMe₂)₂. In r²SCAN+rVV10 the vacancy can heal by 1.0 eV.", "r²SCAN+rVV10": 3.97, "HSE06-D3(BJ)": 3.42, "rev-vdW-DF2": 2.92, "RPBE": 1.21, "ωB97M-V": 3.71}], "agreement": {"margin": 0.03, "all methods but RPBE": {"on_each_member's_sign": {"agree": 3, "disagree": 0}, "on_each_pair's_order": {"agree": 2, "disagree": 0, "too_close_to_tell": 1}}, "all methods": {"on_each_member's_sign": {"agree": 3, "disagree": 0}, "on_each_pair's_order": {"agree": 2, "disagree": 0, "too_close_to_tell": 1}}, "HSE06-D3(BJ) against r²SCAN+rVV10": {"on_each_member's_sign": {"agree": 3, "disagree": 0}, "on_each_pair's_order": {"agree": 2, "disagree": 0, "too_close_to_tell": 1}, "mean_difference": -0.55, "mean_absolute_difference_as_percent_of_the_mean_size": 13.6, "mean_absolute_difference_in_changes_between_members_as_percent_of_their_mean_size": 0.0}, "rev-vdW-DF2 against r²SCAN+rVV10": {"on_each_member's_sign": {"agree": 3, "disagree": 0}, "on_each_pair's_order": {"agree": 2, "disagree": 0, "too_close_to_tell": 1}, "mean_difference": -1.05, "mean_absolute_difference_as_percent_of_the_mean_size": 26.0, "mean_absolute_difference_in_changes_between_members_as_percent_of_their_mean_size": 0.0}, "ωB97M-V against r²SCAN+rVV10": {"on_each_member's_sign": {"agree": 3, "disagree": 0}, "on_each_pair's_order": {"agree": 2, "disagree": 0, "too_close_to_tell": 1}, "mean_difference": -0.263, "mean_absolute_difference_as_percent_of_the_mean_size": 6.5, "mean_absolute_difference_in_changes_between_members_as_percent_of_their_mean_size": 5.0}, "RPBE against r²SCAN+rVV10": {"on_each_member's_sign": {"agree": 3, "disagree": 0}, "on_each_pair's_order": {"agree": 2, "disagree": 0, "too_close_to_tell": 1}, "mean_difference": -2.74, "mean_absolute_difference_as_percent_of_the_mean_size": 67.9, "mean_absolute_difference_in_changes_between_members_as_percent_of_their_mean_size": 30.0}}}]}